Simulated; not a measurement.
{"formula": "MgGaSn2", "space_group": "P4/mmm", "property": "optical response and colour of a metal", "method": {"name": "r²SCAN", "program": "dft", "known_error": "In our tests on 21 metals, its reflectance near 633 nm missed the measured one by 4 percentage points in the median, but by 19 to 28 in copper, TiN and AuAl₂, and in an earlier test by 38 in VN."}, "notes": ["The spectrum is that of independent particles, without local fields or spin–orbit coupling. The free electrons' damping isn't calculated, but taken as 0.1 eV. The transitions between bands are smeared by 0.1 eV, and their lifetimes, which would smooth peaks and dips, are left out.", "A reflectance is a flat surface's at normal incidence, and the colour is that of its mirror reflection in daylight. They and ε are means over polarisations. The film is free-standing and has that mean ε, and the sunlight is AM1.5G. The sphere is far smaller than the wavelength, and a value for a range is a mean over photon energy.", "The lowest plasmon is taken as the first energy at which ε₁ rises through zero with an ε₂ under 2, or under 5 if that zero is sharp. The strongest peak of energy loss can lie far higher. Over 8 eV ε₁ often grazes zero, so the plasmon can be many eV wide, and another zero could have counted. Its energy hasn't been tested against measurement.", "The remaining notes are on the crystal's structure and ground state.", "r²SCAN puts grey tin, the reference for Sn, about 0.1 eV per atom too far below white tin, the metal (against the real difference in Mehl et al., arXiv:2010.07168). So a metal's formation energy can be about 0.1 eV too high for each Sn atom, as our fit to measured intermetallics also finds, with a wide scatter. That changes its energy above the hull only where elemental Sn is a competing phase."], "caution": "The crystal's structure or ground state is in some doubt; see the notes after the results.", "values": {"unscreened_plasma_energy_of_free_electrons_eV": 9.12, "least_unscreened_plasma_energy_over_polarisations_eV": 7.7, "polarisation_of_plasmon_and_onset": "across c", "lowest_plasmon_eV": 13.11, "interband_onset_eV": null, "reflectance_percent": {"450 nm": 82, "550 nm": 84, "633 nm": 85, "650 nm": 84}, "permittivity_at_633_nm": {"ε1": -39, "ε2": 30}, "interband_ε2": {"0.5 eV": 79, "0.75 eV": 60, "1 eV": 34, "1.25 eV": 42, "1.5 eV": 56, "2 eV": 27, "3 eV": 10, "5 eV": 1.6}, "plasmonic_quality_−ε1/ε2_at_633_nm": 1.3, "colour_CIELAB": {"L*": 93, "a*": 0, "b*": 1, "C*": 1}, "sunlight_absorbed_by_an_opaque_piece_percent": 16, "daylight_through_a_10_nm_film_percent": 11, "width_of_hyperbolic_range_eV": 0.0, "absorption_of_a_small_sphere_in_water_um2_per_um3": {"400 to 700 nm": 4.9, "700 to 1350 nm": 1.8}, "mean_interband_ε2_from_800_to_2500_nm": 51}, "structure": {"cell": {"a": 3.332, "c": 8.41}, "sites": [["Mg", "1a", 0, 0, 0], ["Ga", "1b", 0, 0, 0.5], ["Sn", "2h", 0.5, 0.5, 0.2523]], "relaxed_in": "r²SCAN", "starting_structure": "a calculated one from the Alexandria database"}, "ground_state": {"method": "r²SCAN", "program": "dft", "energy_above_hull_meV_per_atom": 182, "magnetic_order": "none"}, "notes_on_the_results": {"notes": ["The free electrons' plasma energy is 9.12 eV (9.8 across c and 7.7 along c). The plasmon is given for light polarised across c, where the crystal conducts best. With the transitions between bands, the lowest plasmon lies at 13.11 eV, where that polarisation's ε₁ rises through zero and ε₂, with the free electrons' part, is 0.11.", "Up to 8 eV, the mean ε₂ of the transitions between bands has a local peak of 57 at 1.5 eV. For light polarised across c, the ε₂ of the transitions between bands is already over 1 at 0.3 eV, the lowest energy that is looked at, so no onset is given. A clear window, in which it stays under 1 just above the plasmon, is looked for only where the plasmon lies under 5 eV.", "At 633 nm, by axis, ε is −44 + 21i across c and −29 + 48i along c. Depending on the polarisation, it reflects 89% across c and 77% along c, a contrast of 12 points.", "Between 0.5 and 5 eV, a small sphere of it in water absorbs with its most prominent peak at 1.19 eV, where its cross-section for each volume is 2.5 μm² per μm³ and ε is −2.6 + 25i for the polarisation that absorbs most. By 5 eV that cross-section has risen further, to 51. The sphere's plasmon needs ε₁ near −3.5 and a small ε₂.", "From 1.21 eV to 1.51 eV, ε₁ is negative for one polarisation and positive for another. But to count as hyperbolic it has to be larger in size than ε₂ in both, and no such range is 0.05 eV wide. Within that stretch it comes nearest at 1.32 eV, where ε is −51 + 58i across c and 18 + 41i along c.", "The remaining notes are on the crystal's structure and ground state.", "The crystal's relaxation moved far from the starting structure."]}, "run_times": {"this_property": ["r²SCAN single point with independent-particle optics (4 atoms, 648 k-points, 324-point k-mesh for the optics, 55 bands, k·p interpolation between the k-points): 75 s on 4 vCPUs (Intel Xeon)."]}}